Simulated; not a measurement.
{"formula": "YAl3(BO3)4", "space_group": "R32", "property": "the elastic constants, and the bulk, shear and Young's moduli, in a hybrid", "method": {"name": "small strains in a hybrid, starting from the crystal as relaxed in B3LYP", "program": "dft", "run_in": "B3LYP", "as_run": ["The DFT code strained the relaxed crystal in B3LYP. Its stresses are corrected for a coarse k-mesh by runs of r²SCAN."], "by_quantity": ["bulk modulus: B3LYP, Hill's mean"], "in_general": "The crystal is strained slightly along each independent direction, in the hybrid that relaxed it and its own magnetic order. Each cell's atoms are relaxed on a coarse k-mesh, and r²SCAN's change of stress on a fine one corrects for that, except in a magnetic or correlated insulator, or where a strain nearly closes r²SCAN's gap. The moduli are Hill's means at 0 K. The DFT code relaxes the crystal and each strained cell's atoms, and gives the stresses. Our own scripts combine them and fit the constants."}, "notes": ["The DFT code strained the relaxed crystal in B3LYP. Its stresses are corrected for a coarse k-mesh by runs of r²SCAN."], "values": {"bulk_modulus_in_GPa": 196, "shear_modulus_in_GPa": 91, "Young's_modulus_in_GPa": 236}, "structure": {"cell": {"a": 9.313, "c": 7.309}, "sites": [["Y", "3a", 0, 0, 0], ["Al", "9d", 0.4448, 0, 0], ["B", "3b", 0, 0, 0.5], ["B", "9e", 0.5566, 0, 0.5], ["O", "9e", 0.1484, 0, 0.5], ["O", "9e", 0.4086, 0, 0.5], ["O", "18f", 0.0323, 0.8155, 0.1882]], "relaxed_in": "B3LYP", "starting_structure": "a calculated one from the Materials Project"}, "notes_on_the_results": {"notes": ["Elastic constants in GPa (atoms relaxed under strains of about 1%, x along a and y in the plane of a and b): C₁₁ = 404, C₁₂ = 202, C₁₃ = 90.5, C₃₃ = 269, C₄₄ = 72.7, C₁₄ = 18.8.", "A polycrystal, by Hill's mean: bulk modulus 196 GPa, shear modulus 90.9 GPa, Young's modulus 236 GPa, Poisson's ratio 0.30.", "Held at the hybrid's lattice and not its own, and with its atoms relaxed, r²SCAN gives a bulk modulus of 192 GPa and a shear modulus of 89.4 GPa."]}, "run_times": {"this_calculation": ["r²SCAN relaxation in a fixed cell for the elastic constants, 5 runs (20 atoms, 100 k-points): from 8 s (4 steps) to 58 s (5 steps) on 16 vCPUs, summing to 1.9 min.", "B3LYP relaxation in a fixed cell for the elastic constants, 4 runs (20 atoms, 3×3×3 k-mesh, 4 steps): 12 to 23 s each on 16 vCPUs, summing to 70 s.", "r²SCAN single point for the elastic constants, 8 runs (20 atoms): from 5 s (3×3×3 k-mesh) to 10 s (100 k-points) on 4 vCPUs (AMD EPYC), summing to 60 s.", "Together these used 53 vCPU-minutes."]}}